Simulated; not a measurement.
{"formula": "YScZr2As4", "space_group": "P2/m", "property": "optical response and colour of a metal", "method": {"name": "r²SCAN", "program": "dft", "known_error": "In our tests on 21 metals, its reflectance near 633 nm missed the measured one by 4 percentage points in the median, but by 19 to 28 in copper, TiN and AuAl₂, and in an earlier test by 38 in VN."}, "notes": ["The spectrum is that of independent particles, without local fields or spin–orbit coupling. The free electrons' damping isn't calculated, but taken as 0.1 eV. The transitions between bands are smeared by 0.1 eV, and their lifetimes, which would smooth peaks and dips, are left out.", "A reflectance is a flat surface's at normal incidence, and the colour is that of its mirror reflection in daylight. They and ε are means over polarisations. The film is free-standing and has that mean ε, and the sunlight is AM1.5G. The sphere is far smaller than the wavelength, and a value for a range is a mean over photon energy.", "The lowest plasmon is taken as the first energy at which ε₁ rises through zero with an ε₂ under 2, or under 5 if that zero is sharp. The strongest peak of energy loss can lie far higher. Over 8 eV ε₁ often grazes zero, so the plasmon can be many eV wide, and another zero could have counted. Its energy hasn't been tested against measurement."], "structure": {"cell": {"a": 6.763, "b": 3.909, "c": 6.839, "beta": 109.32}, "sites": [["Y", "1a", 0, 0, 0], ["Sc", "1e", 0.5, 0.5, 0], ["Zr", "1f", 0, 0.5, 0.5], ["Zr", "1g", 0.5, 0, 0.5], ["As", "2m", 0.2551, 0, 0.7462], ["As", "2n", 0.2592, 0.5, 0.2586]], "relaxed_in": "r²SCAN", "starting_structure": "a calculated one from the Alexandria database"}, "values": {"unscreened_plasma_energy_of_free_electrons_eV": 4.61, "least_unscreened_plasma_energy_over_polarisations_eV": 4.3, "polarisation_of_plasmon_and_onset": "in the direction in which the crystal conducts best", "lowest_plasmon_eV": 17.53, "interband_onset_eV": null, "reflectance_percent": {"450 nm": 38, "550 nm": 37, "633 nm": 34, "650 nm": 34}, "permittivity_at_633_nm": {"ε1": 6.7, "ε2": 8.9}, "interband_ε2": {"0.5 eV": 9.7, "0.75 eV": 10, "1 eV": 7.4, "1.25 eV": 7.0, "1.5 eV": 7.3, "2 eV": 8.7, "3 eV": 10, "5 eV": 11}, "colour_CIELAB": {"L*": 67, "a*": -3, "b*": -2, "C*": 4}, "sunlight_absorbed_by_an_opaque_piece_percent": 55, "daylight_through_a_10_nm_film_percent": 39, "width_of_hyperbolic_range_eV": 0.0, "absorption_of_a_small_sphere_in_water_um2_per_um3": {"400 to 700 nm": 13, "700 to 1350 nm": 12}, "mean_interband_ε2_from_800_to_2500_nm": 8.1}, "ground_state": {"method": "r²SCAN", "program": "dft", "energy_above_hull_meV_per_atom": 32, "magnetic_order": "none"}, "notes_on_the_results": {"notes": ["The free electrons' plasma energy is 4.61 eV (4.8 at 5° from a, 4.7 along b and 4.3 nearly perpendicular to the ab plane). The plasmon is given for light polarised in the direction in which the crystal conducts best. That polarisation's ε₁ first rises through zero at 1.35 eV, but with an ε₂ of 7.5 that is too damped to count as a plasmon. The lowest zero that is sharp, or has little loss, is the plasmon at 17.53 eV.", "Up to 8 eV, the mean ε₂ of the transitions between bands has a local peak of 12 at 2.5 eV. For light polarised in the direction in which the crystal conducts best, the ε₂ of the transitions between bands is already over 1 at 0.3 eV, the lowest energy that is looked at, so no onset is given. A clear window, in which it stays under 1 just above the plasmon, is looked for only where the plasmon lies under 5 eV.", "Between 0.5 and 5 eV, a small sphere of it in water absorbs with its most prominent peak at 1.24 eV, where its cross-section for each volume is 16 μm² per μm³ and ε is −2.4 + 7.6i for the polarisation that absorbs most. By 5 eV that cross-section has risen further, to 45. The sphere's plasmon needs ε₁ near −3.5 and a small ε₂.", "From 4.90 eV to 5.14 eV, ε₁ is negative for one polarisation and positive for another, and that is the widest of several such stretches. But to count as hyperbolic it has to be larger in size than ε₂ in both, and no such range is 0.05 eV wide. Within that stretch it comes nearest at 5.00 eV, where ε is −0.57 + 11i at 41° from c and 0.51 + 10i at 21° from a."]}, "run_times": {"this_property": ["r²SCAN single point with independent-particle optics (8 atoms, 336 k-points, 84-point k-mesh for the optics, 125 bands, k·p interpolation between the k-points): 76 s on 4 vCPUs (AMD EPYC)."]}}